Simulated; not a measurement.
{"formula": "GaGeAsS", "space_group": "P3m1", "property": "electric field gradients and quadrupole couplings", "method": {"name": "r²SCAN+rVV10", "program": "dft", "known_error": "In our tests on 74 crystals, 83 quadrupole couplings of various elements lay typically 10% from the measured ones, and within 25% four times in five, though small ones can be far off."}, "notes": ["The gradients are for atoms at rest. Vzz is the tensor's principal value of largest size. A coupling is the size of eQVzz/h, for the isotope's tabulated quadrupole moment Q (Stone, IAEA, INDC(NDS)-0833, 2021).", "The remaining notes are on the crystal's structure and ground state.", "The gap in r²SCAN+rVV10 is typically 20 to 30% too narrow, by our tests."], "structure": {"cell": {"a": 3.701, "c": 7.781}, "sites": [["Ga", "1a", 0, 0, 0], ["Ge", "1a", 0, 0, 0.3117], ["As", "1b", "1/3", "2/3", 0.4587], ["S", "1c", "2/3", "1/3", 0.8719]], "relaxed_in": "r²SCAN+rVV10", "starting_structure": "a calculated one from the Alexandria database"}, "values": {"sites": {"Ga": {"Vzz_1e21_V_per_m2": -6.64, "asymmetry": 0.0, "isotope": "69Ga", "quadrupole_coupling_size_MHz": 27.5, "highest_NQR_line_MHz": 13.7}, "Ge": {"Vzz_1e21_V_per_m2": -3.83, "asymmetry": 0.0, "isotope": "73Ge", "quadrupole_coupling_size_MHz": 18.2, "highest_NQR_line_MHz": 3.03}, "As": {"Vzz_1e21_V_per_m2": -9.07, "asymmetry": 0.0, "Vzz_axis": "along c", "isotope": "75As", "quadrupole_coupling_size_MHz": 68.2, "highest_NQR_line_MHz": 34.1}, "S": {"Vzz_1e21_V_per_m2": -8.42, "asymmetry": 0.0, "isotope": "33S", "quadrupole_coupling_size_MHz": 14.1, "highest_NQR_line_MHz": 7.07}}}, "ground_state": {"method": "r²SCAN+rVV10", "program": "dft", "energy_above_hull_meV_per_atom": 42, "magnetic_order": "none"}, "notes_on_the_results": {"notes": ["By Löwdin's projections, As's p orbital along the axis of Vzz holds 1.31 electrons, and the two across it 1.03 each on average. These counts move charge from anions to cations, so they compare only between sites with like neighbours, and to about 0.03 electron. In our tests such counts followed large changes of a gradient, but not always those of about 10%."]}, "run_times": {"this_property": ["r²SCAN+rVV10 single point with electric field gradients (4 atoms, 500 k-points): 11 s on 4 vCPUs (AMD EPYC).", "r²SCAN+rVV10 single point (4 atoms, 500 k-points): 12 s on 4 vCPUs (AMD EPYC).", "Together these used 92 vCPU-seconds."]}}